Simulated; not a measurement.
{"formula": "LiPdCd2", "space_group": "Fm-3m", "property": "Bader charges", "method": {"name": "r²SCAN, with Bader's analysis of the density", "program": "our DFT code", "known_error": "In our tests on over 100 crystals, our DFT code's and VASP's mean charges of an element differed by 0.01 e in the median, and by about 0.3 e at most, in perchlorates, where our DFT code's match a calculation with all the electrons."}, "notes": ["A Bader charge is not an oxidation state: in a salt it's usually smaller, and in an alloy it also counts how the atoms share the space.", "Our own script averages the atoms' charges, and gives any maximum of the density on a bond between two like atoms of a non-metal or metalloid to those atoms.", "Electrons between the atoms, as in an electride, count as an atom's unless the density has a maximum there."], "structure": {"cell": {"a": 6.485}, "sites": [["Li", "4a", 0, 0, 0], ["Pd", "4b", 0.5, 0.5, 0.5], ["Cd", "8c", 0.25, 0.25, 0.25]], "relaxed_in": "r²SCAN", "starting_structure": "a calculated one from the Materials Project"}, "values": {"mean_charges_e": {"Li": 0.86, "Pd": -0.79, "Cd": -0.03}, "mean_basin_volumes_Å3": {"Li": 3.6, "Pd": 21.8, "Cd": 21.4}}, "ground_state": {"method": "r²SCAN", "program": "our DFT code", "energy_above_hull_meV_per_atom": 0, "magnetic_order": "none"}, "repeats": [{"of": "Bader's analysis", "report": ["The program critic2 divided VASP's r²SCAN density of our DFT code's structure among the atoms by Bader's method.", "Bader charges, in e, as each element's mean: Li +0.86, Pd −0.79 and Cd −0.04."]}], "run_times": {"this_property": ["Our DFT code, r²SCAN single point with Bader charges (4 atoms, 15×15×15 k-mesh): 5 s on 4 vCPUs (AMD EPYC)."]}}